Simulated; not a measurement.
{"formula": "SrZr0.875Sn0.125O3", "space_group": "Pnma", "property": "random alloy", "of": {"alloy": "SrZr1-xSnxO3", "x": 0.125}, "method": {"name": "r²SCAN on a special quasirandom cell of 120 atoms, at 0 K and without the entropy of mixing; the gap is HSE06's without spin–orbit coupling, self-consistent on one k-point, plus what a dense mesh adds in the end members, and with degenerate band edges averaged", "program": "The DFT code, and icet 4.0 for the arrangement", "known_error": "In our tests on seven alloys with a gap and no moments, whose interaction parameters were between 0 and 0.25 eV, those lay 0.03 eV from measured or fitted values on average, usually above."}, "notes": ["In our tests two codes' mixing energies differed by up to 1.3 meV per atom, which here would be 0.06 eV in the interaction parameter.", "The cell holds only 3 Sn atoms, so it is a rough stand-in for a random alloy.", "The distances are means over each shared site's 6 nearest atoms."], "structure": {"cell": {"a": 5.826, "b": 8.194, "c": 5.786}, "sites": [["Sr", "4c", 0.0295, 0.25, 0.4935], [{"Zr": 0.875, "Sn": 0.125}, "4a", 0, 0, 0], ["O", "4c", 0.4825, 0.25, 0.5727], ["O", "8d", 0.2154, 0.5383, 0.7152]], "relaxed_in": "r²SCAN", "starting_structure": "one between the relaxed SrZrO3 and SrSnO3, both begun in the structure of SrZrO3, which is a measured one from the Crystallography Open Database"}, "values": {"band_gap_eV": null, "end_members_gaps_in_this_structure_eV": {"SrZrO3": 5.31, "SrSnO3": 3.53}, "mixing_energy_meV_per_atom": -3.4, "interaction_parameter_eV_per_shared_site": -0.153, "formation_energy_eV_per_atom": -3.457, "density_g_per_cm3": 5.54, "volume_Å3_per_atom": 13.81, "volume_above_vegards_law_percent": 0.0, "mean_nearest_neighbour_distances_Å": {"Zr–O": 2.1, "Sn–O": 2.07}}, "ground_state": {"method": "r²SCAN", "program": "dft", "energy_above_hull_meV_per_atom": 0}, "notes_on_the_results": {"notes": ["Its gap in HSE06 has no value. Taken as they stand, this cell's levels give 5.47 eV, but that is 0.4 eV above the line between the end members' gaps, and so small a cell probably lacks the clusters that would narrow it. The rise could instead come from a band edge that is a different state in each end member.", "Among measured and predicted phases the hull is of SrZrO3 (Pnma) and Sr2ZrSnO6 (P2_1/c), and lies 3 meV per atom below the end members in this structure, from which the mixing energy is taken.", "The structure is the supercell's average, in SrZrO3's symmetry, and the atoms lie up to 0.06 Å from its sites. A learned potential took the relaxation's first steps, and DFT finished it.", "The formation energy is relative to fcc Sr (ferromagnetic in r²SCAN, unlike the real metal; the moments lower that metal by about 8 meV per Sr atom), ω-Zr (lower in r²SCAN than its usual form), grey Sn and O₂ molecules."]}, "run_times": {"this_property": ["r²SCAN single point, 2 runs (20 atoms): 14 s (150 k-points) and 18 s (36 k-points, spin-polarised) on 4 vCPUs.", "r²SCAN relaxation (20 atoms, 36 k-points, 4 steps): 3 s on one H100 GPU.", "r²SCAN single point with band energies, 6 runs: from 15 s (20 atoms, 36 k-points, bands at 7 k-points) to 2.9 min (120 atoms, 1 k-point, bands at 4 k-points) on 4 vCPUs, summing to 4.4 min.", "The learned potential PET-MAD, first guess at the structure, which DFT may not use (20 atoms): 13 s on 4 vCPUs (AMD EPYC).", "r²SCAN single point, 4 runs (20 atoms): from 21 s (48 k-points) to 30 s (150 k-points) on 4 vCPUs (Intel Xeon), summing to 96 s.", "r²SCAN relaxation (20 atoms, 36 k-points, 4 steps): 20 s on 4 vCPUs (Intel Xeon).", "r²SCAN relaxation (120 atoms, 2×2×2 k-mesh, 5 steps): 2.3 min on 16 vCPUs (Intel Xeon).", "r²SCAN single point with band energies (20 atoms, 36 k-points, bands at 72 k-points): 12 s on 16 vCPUs (Intel Xeon).", "r²SCAN single point with band energies (20 atoms, 36 k-points, bands at 18 k-points): 19 s on 4 vCPUs (Intel Xeon).", "The learned potential PET-MAD, relaxations of the shaken end members, with the choice of their supercell (120 atoms): 60 s on 4 vCPUs (AMD EPYC).", "HSE06 single point with band energies, 4 runs (20 atoms, bands at 3 k-points): from 21 s (24 k-points) to 1.7 min (32 k-points) on 16 vCPUs (Intel Xeon), summing to 4.1 min.", "icet and the learned potential PET-MAD, search for a special quasirandom structure, and its relaxation to start DFT from (120 atoms): 52 s on 4 vCPUs (AMD EPYC).", "r²SCAN+SOC single point with band energies, 2 runs (20 atoms, 6 k-points, bands at 3 k-points): 48 to 52 s each on 4 vCPUs (Intel Xeon).", "HSE06 single point with unfolded bands, 2 runs (120 atoms, 1 k-point): 13 min (bands at 1 k-point) and 66 min (bands at 2 k-points) on 16 vCPUs (Intel Xeon).", "Together these used 24 vCPU-hours and 3 s of an H100.", "Its runs, timed or not, include those on its pure end members."]}}